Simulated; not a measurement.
{"formula": "Mn2VSn", "space_group": "Fm-3m", "property": "plasma frequency and Fermi velocity", "method": {"name": "r²SCAN", "program": "The DFT code and BoltzTraP2 26.3.1", "known_error": "In our tests on 28 metals, its plasma frequencies missed the measured ones by 13% in the median and were mostly too high, most of all in the magnets Fe and FeSn, at 1.7 and 2.6 times the measured."}, "notes": ["BoltzTraP2 interpolated the bands from 120 irreducible k-points. The sums over the Fermi surface are at 300 K, without spin–orbit coupling. The plasma frequency is Drude's, unscreened. All electrons are taken to have one mean free path λ, which isn't calculated. Correlations that make electrons heavier are left out.", "These are the figures of the magnetic order that is given, and can change much with that order.", "The remaining notes are on the crystal's structure and ground state.", "r²SCAN can give a metal moments that are too large, or that the real one lacks, and can choose the wrong order.", "r²SCAN's large moments on Mn made several metals' volumes over 5% too large in our tests."], "structure": {"cell": {"a": 6.35}, "sites": [["Mn", "8c", 0.25, 0.25, 0.25], ["V", "4a", 0, 0, 0], ["Sn", "4b", 0.5, 0.5, 0.5]], "relaxed_in": "r²SCAN", "starting_structure": "a calculated one from the Materials Project"}, "values": {"plasma_frequency_eV": 2.9, "rms_fermi_velocity_1e5_m_per_s": 5.32, "resistivity_times_mean_free_path_1e-16_ohm_m2": 32.4, "spin_polarisation_of_current_percent": 98}, "ground_state": {"method": "r²SCAN", "program": "dft", "energy_above_hull_meV_per_atom": 0, "magnetic_order": "ferrimagnetic"}, "notes_on_the_results": {"notes": ["The mean plasma frequency is 2.89 eV for the majority spin and 0.29 eV for the minority spin, which add in squares. In these sums the two spins have 0.17 and 0.02 states per eV and atom, with root-mean-square velocities of 5.53 and 1.82 × 10⁵ m/s. With one relaxation time, the current's spin polarisation is 98%, in favour of the majority spin."]}, "run_times": {"this_property": ["r²SCAN single point with band energies, 2 runs (4 atoms, 15×15×15 k-mesh, spin-polarised): 20 s (bands at 120 k-points) and 26 s (bands at 56 k-points) on 4 vCPUs (Intel Xeon).", "r²SCAN single point with band energies (4 atoms, 15×15×15 k-mesh, bands at 320 k-points, spin-polarised): 10 s on 16 vCPUs (Intel Xeon).", "BoltzTraP2, band interpolation and Boltzmann transport, 2 runs (4 atoms, 7 bands): 16 s (56 irreducible k-points) and 17 s (120 irreducible k-points) on 4 vCPUs (Intel Xeon).", "Together these used 7.9 vCPU-minutes."]}}